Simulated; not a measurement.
{"formula": "BaAgZn3", "space_group": "Fmm2", "property": "plasma frequency and Fermi velocity", "method": {"name": "r²SCAN", "program": "The DFT code and BoltzTraP2 26.3.1", "known_error": "In our tests on 28 metals, its plasma frequencies missed the measured ones by 13% in the median and were mostly too high, most of all in the magnets Fe and FeSn, at 1.7 and 2.6 times the measured."}, "notes": ["BoltzTraP2 interpolated the bands from 760 irreducible k-points. The sums over the Fermi surface are at 300 K, without spin–orbit coupling. The plasma frequency is Drude's, unscreened. All electrons are taken to have one mean free path λ, which isn't calculated. Correlations that make electrons heavier are left out."], "structure": {"cell": {"a": 6.334, "b": 6.857, "c": 10.382}, "sites": [["Ba", "4a", 0, 0, 0], ["Ag", "4a", 0, 0, 0.3739], ["Zn", "4a", 0, 0, 0.6366], ["Zn", "8b", 0.25, 0.25, 0.2445]], "relaxed_in": "r²SCAN", "starting_structure": "a calculated one from the Alexandria database"}, "values": {"plasma_frequency_eV": 4.34, "rms_fermi_velocity_1e5_m_per_s": 5.69, "resistivity_times_mean_free_path_1e-16_ohm_m2": 17.1, "lowest_plasma_frequency_eV": 3.5, "highest_plasma_frequency_eV": 4.91, "resistivity_times_mean_free_path_along_best_axis_1e-16_ohm_m2": 13.6, "resistivity_times_mean_free_path_along_worst_axis_1e-16_ohm_m2": 26.1}, "ground_state": {"method": "r²SCAN", "program": "dft", "energy_above_hull_meV_per_atom": 72, "magnetic_order": "none"}, "notes_on_the_results": {"notes": ["The plasma frequency is 4.91 eV along b, 4.49 along a and 3.50 along c, with a root mean square of 4.34. On their own k-mesh, these sums have 0.50 states per eV and atom at the Fermi level.", "The resistivity times λ is 13.6 × 10⁻¹⁶ Ω m² along b, 15.7 along a and 26.1 along c, with a harmonic mean of 17.1."]}, "run_times": {"this_property": ["r²SCAN single point with band energies, 4 runs (5 atoms, 384 k-points): from 24 s (bands at 129 k-points) to 39 s (bands at 320 k-points) on 4 vCPUs (AMD EPYC), summing to 2.3 min.", "r²SCAN single point with band energies (5 atoms, 384 k-points, bands at 760 k-points): 16 s on 16 vCPUs (AMD EPYC).", "BoltzTraP2, band interpolation and Boltzmann transport, 3 runs (5 atoms, 5 bands): from 10 s (129 irreducible k-points) to 11 s (760 irreducible k-points) on 4 vCPUs (AMD EPYC), summing to 32 s.", "Together these used 15 vCPU-minutes."]}}